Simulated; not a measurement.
{"formula": "K2ZnH4", "space_group": "Pnma", "property": "lattice thermal conductivity", "of": {"temperature_K": 600}, "method": {"name": "the phonons' Boltzmann equation with three-phonon, four-phonon and isotope scattering, and wave-like tunnelling between branches, on forces from r²SCAN", "program": "The DFT code, phono3py 4.13 and FourPhonon 1.3, with our own scripts for the force constants", "known_error": "In our tests near 300 K, some in PBEsol, crystals that were too anharmonic for this method or had imaginary modes came out at 0.3 to 4 times the measured value."}, "notes": ["The crystal is taken as perfectly ordered, and any mixing of its elements on one kind of site, as in a solid solution, would usually lower the conductivity, and greatly if their masses differ widely.", "An element's sites are numbered in the order in which the structure lists them.", "Wavevectors q are in the reciprocal axes of the conventional cell.", "The remaining notes are on the crystal's structure and ground state.", "The gap in r²SCAN is typically 20 to 30% too narrow, by our tests."], "caution": "Some of these results are doubtful; see the notes after them.", "structure": {"cell": {"a": 7.74, "b": 5.769, "c": 10.156}, "sites": [["K", "4c", 0.0159, 0.25, 0.186], ["K", "4c", 0.3411, 0.25, 0.9064], ["Zn", "4c", 0.2621, 0.25, 0.5813], ["H", "4c", 0.194, 0.25, 0.4276], ["H", "4c", 0.4729, 0.25, 0.5906], ["H", "8d", 0.1842, 0.0181, 0.6534]], "relaxed_in": "r²SCAN", "starting_structure": "a calculated one from the Materials Project"}, "values": {"conductivity_W_per_m_K": null}, "ground_state": {"method": "r²SCAN", "program": "dft", "energy_above_hull_meV_per_atom": 0, "magnetic_order": "none"}, "notes_on_the_results": {"notes": ["The conductivity isn't settled, since in displacements as large as thermal motion's at 600 K the cubic forces are 39.3% of the harmonic ones, and we trust force constants of the lattice at rest only up to 30%. The fitted force constants give no imaginary phonon.", "Its phonons' widths are on average 27.4% of their frequencies, counting none as over 100%, where we trust this perturbation theory only up to 8%. Without four-phonon scattering, whose calculated rates are unsure once they are so high, the mean width would be 9.7%. The solution itself came to 0.99 W/(m K), as a mean over directions. That and the figures below may be far off, and count as no values. In our tests, crystals that were too anharmonic mostly came out at 0.4 to 0.9 times their measured conductivities, but CuI at 4 times. The force constants were fitted to the forces in 50 randomly displaced supercells, with Born charges found by perturbation theory with r²SCAN.", "By direction, the solution came to 1.01 W/(m K) along a, 1.05 along b and 0.92 along c.", "The heat capacity is 2.09 MJ/(m³ K). In displacements as large as classical thermal motion's, the cubic forces are 39% of the harmonic ones. The strongest bonds set that figure, which says little of a loosely held atom. Over all the modes, most of which carry little heat, the phonons' widths are on average 27.4% of their frequencies, and would be 9.7% without four-phonon scattering. Four-phonon collisions make 24% of the scattering of those that carry the heat.", "Half of the heat is carried by phonons below 46 cm⁻¹, and nine tenths below 97, in a spectrum that reaches 1593 and whose widest gap runs from 782 to 1467. Half is carried by free paths of over 4.5 nm, in modes that hold 0.86% of the heat capacity. Half is carried by phonons that are faster than 2.2 km/s, and half by those that live longer than 1.9 ps. These medians follow whichever modes still carry the heat, so more scattering can raise them.", "By frequency, in steps of 20 cm⁻¹ from zero, the shares of the heat are 4, 33, 33, 16, 5, 4 and 2%, with 4% above 140. By branch, counted from the lowest at each wavevector, the first 6 carry 19, 28, 21, 5, 7 and 2%, and the other 78 together 17%.", "These are the 8 modes with the largest shares of the heat on this mesh of 175 wavevectors, each with its number of equivalent wavevectors, its frequency, speed and lifetime, and their joint share: branch 3 at q = (1/5, 1/7, 1/5), ×8, 54 cm⁻¹, 3.5 km/s, 2.2 ps, 3.9%; branch 2 at q = (1/5, 0, 0), ×2, 22 cm⁻¹, 2.5 km/s, 9.7 ps, 3.1%; branch 3 at q = (1/5, 0, 1/5), ×4, 43 cm⁻¹, 3.7 km/s, 2.7 ps, 3.0%; branch 1 at q = (1/5, 0, 0), ×2, 22 cm⁻¹, 2.4 km/s, 9.4 ps, 2.9%; branch 2 at q = (0, 1/7, 1/5), ×4, 26 cm⁻¹, 2.4 km/s, 6.0 ps, 2.8%; branch 3 at q = (1/5, 1/7, 0), ×4, 48 cm⁻¹, 3.8 km/s, 2.3 ps, 2.8%; branch 2 at q = (0, 1/7, 0), ×2, 21 cm⁻¹, 2.5 km/s, 8.8 ps, 2.8%; branch 2 at q = (0, 0, 1/5), ×2, 16 cm⁻¹, 2.4 km/s, 12 ps, 2.5%. The modes nearest Γ also stand for the longer waves that the mesh misses, so their shares, and those of the lowest frequencies, depend on the mesh. The four-phonon rates are sampled at random, so the lifetime and share of a mode that is scattered mostly that way can be far off.", "It would be 24% higher without four-phonon scattering, the same with one isotope of each element, and the same by relaxation times. Tunnelling between modes gives 58% of it, or 0.58 W/(m K), which is left out of the shares of the heat above. Our own correction for the longest sound waves, which phono3py's mesh samples poorly, gives 7% of the conductivity. In grains of 100 nm, whose walls scatter every phonon, it is 0.96 W/(m K), or 97% as much. That includes 0.58 W/(m K) of tunnelling, which was calculated again with the walls' scattering added to the modes' widths. Of the heat in those grains, tunnelling aside, half is carried below 48 cm⁻¹ and nine tenths below 100, and the lowest three branches carry 66%. With tunnelling, the conductivity within such a grain is 0.97 W/(m K) along a, 1.01 along b and 0.89 along c. Tunnelling isn't calculated again for the mean values without four-phonon scattering and with one isotope of each element, but is held at 0.58 W/(m K).", "By the fitted force constants, the lowest optical mode at Γ is 59 cm⁻¹, with 59% of its kinetic energy on K (37% on K2 and 22% on K1) and 37% on Zn; and the lowest mode of the waves that double the cell, at q = (0, 0, 1/2), is 38 cm⁻¹, moving the atoms mostly along a, with 53% of its kinetic energy on K (30% on K2 and 22% on K1) and 45% on Zn. Under 40 cm⁻¹ the fit can be off by tens of cm⁻¹, and can hide a weak instability. A mode can be low because its atoms are heavy, so these shares needn't show which atom is held most loosely.", "At 600 K its phonons are strongly damped. Heat then also shifts their frequencies, which is left out, and can change the value by a third or more. The widths and the four-phonon share may be too high, and the conductivity too low, since the crystal has stiff bonds, with phonons up to 1593 cm⁻¹, and where such bonds swing, as in a molecular ion, this method can overstate four-phonon scattering. Hydrogen's zero-point motion is large, and its effect on the force constants is left out. In our test, r²SCAN gave LiH 1.5 times its measured conductivity, and NaH 3 times a pressed pellet's.", "A separate calculation of its harmonic spectrum, by frozen waves, found no imaginary mode at its own wavevectors."]}, "run_times": {"this_property": ["Drawing of randomly displaced supercells: 3 s on 4 vCPUs (AMD EPYC).", "r²SCAN single point, 42 runs: from 16 s (112 atoms, 3 k-points) to 2.0 min (140 atoms, 6 k-points) on 4 vCPUs, summing to 39 min.", "r²SCAN single point (140 atoms, 9 k-points): 4 s on one H100 GPU.", "r²SCAN single point, 11 runs: from 8 s (84 atoms, 6 k-points) to 51 s (140 atoms, 9 k-points) on 16 vCPUs, summing to 4.1 min.", "r²SCAN DFPT permittivity and Born charges with their ground state (28 atoms, 24 k-points, further k-points of its own for the field's response): 45 s on 4 vCPUs (Intel Xeon 6975P-C).", "phono3py and FourPhonon, phonon Boltzmann transport with three-phonon scattering and randomly sampled four-phonon processes, after a fit of force constants to given forces (28 atoms, 175 three-phonon q-points): 4.4 min on 16 vCPUs (Intel Xeon).", "Together these used 4.9 vCPU-hours and 4 s of an H100."]}}